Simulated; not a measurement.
{"formula": "YGaGe", "space_group": "I4_1md", "property": "relaxed structure and formation energy", "method": {"name": "r²SCAN", "program": "dft", "known_error": "On alloys and other crystals with few anions or none in our tests, it missed measured formation enthalpies by 0.05 eV per atom and volumes by 1.5% on average. Its competing phases and elements may have used any of our builds. Put on one zero, their energies agreed within 0.13 meV per atom in nine of ten, but about one magnetic run in fifty ended in another state."}, "notes": ["A learned potential took the relaxation's first steps, and DFT finished it. No distortion of lower symmetry was looked for, except any that an order of spins or orbitals brings, so the crystal may be unstable against one.", "The hull is built from a list of measured and predicted phases of these elements, in the same method. Most of those were relaxed by a learned potential and then loosely by DFT, which in a few left the potential's cell as it was.", "In our tests the cohesive energies of 22 transition metals missed by 0.4 eV per atom on average, and a compound carries its elements' errors in proportion.", "The states at the Fermi level are averaged over about 0.1 eV.", "The formation energy is relative to hcp Y (ferromagnetic in r²SCAN, unlike the real metal; the moments lower that metal by about 40 meV per Y atom), α-Ga and diamond Ge."], "caution": "Some of these results are doubtful; see the notes after them.", "values": {"formation_energy_eV_per_atom": -0.705, "energy_above_hull_meV_per_atom": 30, "cohesive_energy_eV_per_atom": 4.32, "band_gap_eV": 0.0, "states_at_fermi_level_per_eV_per_atom": 0.25, "unenhanced_sommerfeld_coefficient_mJ_per_K2_per_mol_of_atoms": 0.59, "density_g_per_cm3": 6.22, "volume_Å3_per_atom": 20.59, "magnetic_order": "none", "dimensions_of_bonding": 3, "is_polar": true, "nearest_neighbours_Å": {"Ga–Ge": 2.37, "Y–Ga": 3.16}, "neighbours": {"Y": "6 Ga (2 at 3.16 and 4 at 3.17 Å) and 6 Ge at 3.17 Å", "Ga": "3 Ge (1 at 2.37 and 2 at 2.40 Å) and 6 Y (2 at 3.16 and 4 at 3.17 Å)", "Ge": "3 Ga (1 at 2.37 and 2 at 2.40 Å) and 6 Y at 3.17 Å"}, "lowest_mixture_of_other_formulas": [{"formula": "Y2Ga3Ge", "space_group": "Pmm2", "share_of_atoms": 0.5, "formation_energy_eV_per_atom": -0.758, "structure_is_from": "Alexandria"}, {"formula": "Y4Ga2Ge5", "space_group": "P2/m", "share_of_atoms": 0.458, "formation_energy_eV_per_atom": -0.778, "structure_is_from": "Alexandria"}, {"formula": "Ge", "share_of_atoms": 0.042}], "energy_above_that_mixture_meV_per_atom": 30}, "structure": {"cell": {"a": 4.16, "c": 14.277}, "sites": [["Y", "4a", 0, 0, 0], ["Ga", "4a", 0, 0, 0.4165], ["Ge", "4a", 0, 0, 0.5828]], "relaxed_in": "r²SCAN", "before_relaxation": {"source": "a guess, made by putting other elements into another crystal's structure, and relaxing or resizing it with learned potentials", "space_group": "I4_1md", "cell": {"a": 4.138, "c": 14.499}, "sites": [["Y", "4a", 0, 0, 0], ["Ga", "4a", 0, 0, 0.4171], ["Ge", "4a", 0, 0, 0.5819]]}}, "notes_on_the_results": {"notes": ["Learned potentials relaxed some other structures of this formula and put them higher, and DFT didn't calculate them, so one may still be lower. The nearest is in space group Cmcm, and is estimated to lie about 35 meV per atom higher.", "The relaxed crystal is itself among the listed phases, one built by analogy with a form of CeGaGe.", "No lower state came from starting with parallel spins.", "It has no gap, as the valence and conduction bands overlap, by at least 0.50 eV."]}, "run_times": {"relaxation_and_ground_state": ["The learned potential PET-MAD, first guess at the structure, which DFT may not use (6 atoms): 8 s on 4 vCPUs (Intel Xeon).", "r²SCAN single point, 5 runs (6 atoms): from 11 s (243 k-points, light settings) to 25 s (800 k-points) on 4 vCPUs (Intel Xeon), summing to 84 s.", "r²SCAN relaxation (6 atoms, 400 k-points, 5 steps): 26 s on 4 vCPUs (Intel Xeon).", "r²SCAN relaxation (6 atoms, 800 k-points, 5 steps): 5 s on 16 vCPUs (AMD EPYC).", "r²SCAN single point with band energies, 3 runs (6 atoms, 400 k-points): from 18 s (bands at 15 k-points) to 35 s (bands at 172 k-points) on 4 vCPUs (Intel Xeon), summing to 73 s.", "r²SCAN single point with band energies (6 atoms, 400 k-points, bands at 547 k-points): 12 s on 16 vCPUs (AMD EPYC).", "Together these used 17 vCPU-minutes."]}}